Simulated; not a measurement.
{"formula": "BaCu2SnS4", "space_group": "C2", "property": "infrared spectrum", "method": {"name": "r²SCAN, from the harmonic vibrations at Γ and the Born charges", "program": "dft", "known_error": "In our tests of r²SCAN on 200 measured infrared and Raman lines of 41 crystals, half of the frequencies were within 1.6% and nine in ten within 7%, soft ones worst, but no intensity was compared with a measurement."}, "notes": ["By symmetry, the optical modes are 10A + 11B, seen in both Raman and infrared spectra.", "Only a few kinds of bond are examined in naming a mode's motion, so it may also stretch others.", "The lines are at their harmonic, transverse frequencies. Stability away from Γ wasn't calculated. Intensities are areas, averaged over directions and for a mole of the formula as it's written. A relative one has the largest as 100. Brackets give the direction of the field that is absorbed. Only the main shares of the kinetic energy are given.", "The values leave out spin–orbit coupling.", "The remaining notes are on the crystal's structure and ground state.", "r²SCAN puts Cu's and Ag's filled d levels too high, so such a compound's gap is typically 0.6 to 1.1 eV too narrow, and can close."], "structure": {"cell": {"a": 10.816, "b": 6.32, "c": 7.514, "beta": 131.18}, "sites": [["Ba", "2a", 0, 0, 0], ["Cu", "4c", 0.2003, 0.9423, 0.6227], ["Sn", "2b", 0, 0.505, 0.5], ["S", "4c", 0.1715, 0.7397, 0.8357], ["S", "4c", 0.1765, 0.2696, 0.4968]], "relaxed_in": "r²SCAN", "starting_structure": "a calculated one from the Alexandria database"}, "values": {"infrared_active_lines": 21, "strongest_line_cm-1": 177, "its_intensity_km_per_mol": 363, "total_intensity_km_per_mol": 1628, "highest_polar_longitudinal_frequency_cm-1": 376, "lines": [{"frequency_cm-1": 53, "symmetry": "A (∥ b)", "relative_intensity": 2, "raman_active": true, "kinetic_energy": "Ba 56%, Cu 25%"}, {"frequency_cm-1": 60, "symmetry": "A (∥ b)", "relative_intensity": 0, "raman_active": true, "kinetic_energy": "Cu 85%"}, {"frequency_cm-1": 61, "symmetry": "B (⊥ b)", "relative_intensity": 3, "raman_active": true, "kinetic_energy": "Ba 47%, Cu 30%, S 18%"}, {"frequency_cm-1": 84, "symmetry": "B (⊥ b)", "relative_intensity": 2, "raman_active": true, "kinetic_energy": "Cu 54%, Sn 28%"}, {"frequency_cm-1": 86, "symmetry": "A (∥ b)", "relative_intensity": 3, "raman_active": true, "kinetic_energy": "Cu 80%"}, {"frequency_cm-1": 90, "symmetry": "B (⊥ b)", "relative_intensity": 8, "raman_active": true, "kinetic_energy": "Ba 59%, Sn 20%, Cu 15%"}, {"frequency_cm-1": 103, "symmetry": "B (⊥ b)", "relative_intensity": 5, "raman_active": true, "kinetic_energy": "Cu 40%, Sn 28%, S 18%"}, {"frequency_cm-1": 132, "symmetry": "A (∥ b)", "relative_intensity": 2, "raman_active": true, "kinetic_energy": "S 67%"}, {"frequency_cm-1": 137, "symmetry": "B (⊥ b)", "relative_intensity": 10, "raman_active": true, "kinetic_energy": "Cu 64%, Sn 18%"}, {"frequency_cm-1": 145, "symmetry": "A (∥ b)", "relative_intensity": 20, "raman_active": true, "kinetic_energy": "S 47%, Cu 27%, Sn 24%"}, {"frequency_cm-1": 152, "symmetry": "B (⊥ b)", "relative_intensity": 21, "raman_active": true, "kinetic_energy": "S 83%"}, {"frequency_cm-1": 176, "symmetry": "A (∥ b)", "relative_intensity": 16, "raman_active": true, "kinetic_energy": "S 95%"}, {"frequency_cm-1": 177, "symmetry": "B (⊥ b)", "relative_intensity": 100, "raman_active": true, "kinetic_energy": "S 75%"}, {"frequency_cm-1": 276, "symmetry": "A (∥ b)", "relative_intensity": 5, "raman_active": true, "kinetic_energy": "S 86%", "motion": "stretches Cu–S"}, {"frequency_cm-1": 282, "symmetry": "B (⊥ b)", "relative_intensity": 37, "raman_active": true, "kinetic_energy": "S 80%, Cu 19%", "motion": "stretches Cu–S"}, {"frequency_cm-1": 292, "symmetry": "B (⊥ b)", "relative_intensity": 62, "raman_active": true, "kinetic_energy": "S 80%", "motion": "stretches Cu–S"}, {"frequency_cm-1": 300, "symmetry": "A (∥ b)", "relative_intensity": 37, "raman_active": true, "kinetic_energy": "S 82%", "motion": "stretches Cu–S"}, {"frequency_cm-1": 326, "symmetry": "A (∥ b)", "relative_intensity": 4, "raman_active": true, "kinetic_energy": "S 88%", "motion": "stretches Cu–S"}, {"frequency_cm-1": 330, "symmetry": "B (⊥ b)", "relative_intensity": 49, "raman_active": true, "kinetic_energy": "S 80%, Sn 20%"}, {"frequency_cm-1": 355, "symmetry": "A (∥ b)", "relative_intensity": 52, "raman_active": true, "kinetic_energy": "S 83%, Sn 15%"}, {"frequency_cm-1": 372, "symmetry": "B (⊥ b)", "relative_intensity": 13, "raman_active": true, "kinetic_energy": "S 85%", "motion": "stretches Cu–S"}]}, "ground_state": {"method": "r²SCAN", "program": "dft", "energy_above_hull_meV_per_atom": 29, "magnetic_order": "none"}, "notes_on_the_results": {"notes": ["The Born charges, as means over directions and each element's atoms, are 2.76 for Ba, 0.54 for Cu, 3.11 for Sn and −1.74 for S. A line's dipole needn't follow from the mean Born charges, since their principal values run from 2.21 to 3.18 for Ba, from 0.15 to 0.94 for Cu, from 2.35 to 3.68 for Sn and from −2.30 to −1.06 for S.", "The remaining notes are on the crystal's structure and ground state.", "The crystal lies 29 meV per atom above another structure of this formula, one from the Materials Project in space group P3_121."]}, "run_times": {"this_property": ["r²SCAN DFPT Γ-point phonons, permittivity and Born charges with their ground state (8 atoms, 5×5×5 k-mesh, further k-points of its own for the field's response): 4.8 min on 16 vCPUs (Intel Xeon)."]}}